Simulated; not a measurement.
{"formula": "V3CoNi4", "space_group": "I4/mmm", "property": "orbital make-up of the electronic states", "method": {"name": "r²SCAN, with Löwdin's projections of the states", "program": "our DFT code", "known_error": "In our tests on 61 crystals, our DFT code and VASP agreed within 0.05 eV on a centre and 1 point on a share nine times in ten, but another choice of orbitals often changes a share by 10 to 60% of itself, and typically moves a centre by 0.1 eV, or by 0.3 for an early metal's d and 0.7 for a metal's p."}, "notes": ["Our DFT code projects the states on free atoms' orbitals, made orthogonal by Löwdin's method, and our own script averages over energy, so counts and shares are approximate.", "A shell's centre is the mean energy of the middle 80% of its filled states, over all its element's atoms, and its marks are the means around their 10% and 90% points. Its count includes its share of the bonds, so a formally empty shell has one too.", "Energies are from the Fermi level, and states are counted down to −12 eV, or −17 for V 3d. A shell may have gaps between its marks, so its centre is a mean and needn't be a level. Weight in a distant band can pull a mark far out, and the centre too.", "Densities of states are of both spins, and are converged to about 5%, except beside narrow peaks and in dips. Those at the Fermi level are averaged over about 0.1 eV, so beside a steep edge they take in its tail.", "The rest of the states lies in shells that aren't named, such as most elements' outer s, or in no orbital, as between the atoms. Most metals' empty p shells aren't projected on, so their neighbours' counts and shares take in part of that weight.", "The remaining notes are on the crystal's structure and ground state.", "r²SCAN puts the magnetic metals Cr, Fe and Co too low in energy beside many of their compounds, so one that has been made can seem unstable, most of all where that element is among its competing phases.", "r²SCAN can give a metal moments that are too large, or that the real one lacks, and can choose the wrong order."], "structure": {"cell": {"a": 3.496, "c": 14.782}, "sites": [["V", "2a", 0, 0, 0], ["V", "4e", 0, 0, 0.2529], ["Co", "2b", 0, 0, 0.5], ["Ni", "8g", 0, 0.5, 0.1212]], "relaxed_in": "r²SCAN", "starting_structure": "a calculated one from the Alexandria database"}, "values": {"filled_shells": {"V 3d": {"electrons_per_atom": 4.0, "centre_eV": -2.17, "lower_mark_eV": -4.5, "upper_mark_eV": -0.4}, "Co 3d": {"electrons_per_atom": 7.8, "centre_eV": -2.72, "lower_mark_eV": -4.6, "upper_mark_eV": -0.8}, "Ni 3d": {"electrons_per_atom": 8.8, "centre_eV": -2.53, "lower_mark_eV": -4.1, "upper_mark_eV": -1.1}}, "states_at_the_fermi_level_per_eV_per_atom": 0.63, "mean_states_per_eV_per_atom_in_ranges_from_the_fermi_level": {"−1.5 to 0 eV": 1.2, "−0.3 to 0 eV": 0.74, "0 to 0.3 eV": 0.78, "0 to 1.5 eV": 1.1}, "shares_at_the_fermi_level_percent": {"V 3d": 52, "Ni 3d": 32, "Co 3d": 9, "the rest": 7}, "states_at_the_fermi_level_per_eV_per_atom_of_its_element": {"V 3d": 0.86, "Co 3d": 0.47, "Ni 3d": 0.4}}, "ground_state": {"method": "r²SCAN", "program": "our DFT code", "energy_above_hull_meV_per_atom": 52, "magnetic_order": "ferrimagnetic"}, "notes_on_the_results": {"notes": ["Within 1.5 eV of the Fermi level the density of states, per eV and atom and averaged over about 0.1 eV, is highest (2.08) at the lower end of that range. Within 1.5 eV of the Fermi level it is lowest (0.63) at the Fermi level."]}, "run_times": {"this_property": ["Our DFT code, r²SCAN single point with density of states, 2 runs (8 atoms, 19×19×19 k-mesh for the density of states, spin-polarised): 59 s (10×10×10 k-mesh) and 1.8 min (16×16×16 k-mesh) on 16 vCPUs (AMD EPYC)."]}}